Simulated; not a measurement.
{"formula": "CaTi2O5", "space_group": "C2", "property": "refractive index and optical absorption", "method": {"name": "r²SCAN by independent particles, moved to HSE06's gap, without excitons, local fields, phonons or spin–orbit coupling", "program": "dft", "known_error": "In our tests on 54 crystals with direct gaps over 1.2 eV, it missed the refractive index measured below the gap by 3% on average, while Abbe numbers were about a quarter too high, and absorption near the edge was often only half the measured."}, "notes": ["The onsets share the error of HSE06's gap. In our tests on 25 oxides of early transition metals to which it gave 2 to 4 eV, HSE06 missed the measured gap, mostly an edge of absorption, by 0.4 eV on average, and was usually too wide.", "Coordinates of k are in the reciprocal axes of the conventional cell.", "The remaining notes are on the crystal's structure and ground state.", "The gap in r²SCAN is typically 20 to 30% too narrow, by our tests."], "values": {"refractive_index_at_long_wavelengths": 2.14, "electronic_permittivity": 4.57, "refractive_index_at_589_nm": 2.21, "refractive_index_at_589_nm_by_polarisation": {"at 3° from a": 2.17, "nearly perpendicular to the ab plane": 2.18, "along b": 2.26}, "birefringence_at_long_wavelengths": 0.072, "birefringence_at_589_nm": 0.09, "abbe_number": 24, "onset_of_direct_absorption_at_1_per_μm_eV": 4.44, "onset_above_band_gap_eV": 0.83, "onset_of_direct_absorption_at_10_per_μm_eV": 4.77, "direct_absorption_at_589_nm_per_μm": 0, "efficiency_of_an_ideal_solar_cell_0.5_μm_thick_by_direct_absorption_percent": 0.0}, "structure": {"cell": {"a": 16.836, "b": 3.795, "c": 9.074, "beta": 100.66}, "sites": [["Ca", "2a", 0, 0, 0], ["Ca", "4c", 0.1613, 0.9964, 0.5229], ["Ti", "4c", 0.0404, 0.5142, 0.7061], ["Ti", "4c", 0.1551, 0.494, 0.1916], ["Ti", "4c", 0.2075, 0.4923, 0.8706], ["O", "2b", 0, 0.494, 0.5], ["O", "4c", 0.0448, 0.993, 0.7195], ["O", "4c", 0.0447, 0.4928, 0.1776], ["O", "4c", 0.1135, 0.4931, 0.9359], ["O", "4c", 0.1568, 0.4947, 0.6751], ["O", "4c", 0.1696, 0.9937, 0.1654], ["O", "4c", 0.1956, 0.4951, 0.3889], ["O", "4c", 0.2376, 0.993, 0.8936]], "relaxed_in": "r²SCAN", "starting_structure": "a guess, made by putting other elements into another crystal's structure, and relaxing or resizing it with learned potentials"}, "ground_state": {"method": "r²SCAN", "program": "dft", "energy_above_hull_meV_per_atom": 44, "magnetic_order": "none"}, "notes_on_the_results": {"notes": ["Every transition is moved up by 1.11 eV, which makes the least direct gap 4.30 eV, as in HSE06. The band gap in HSE06 is 3.61 eV, and without phonons nothing is absorbed between the two.", "The transition across r²SCAN's least direct gap, at the zone-boundary point k = (1, 0, −0.5), is weak: its Kane energy 2|p|²/m is 0.07 eV, as a mean over polarisations. The first transition at that point whose mean Kane energy is 1 eV or more lies 0.27 eV higher.", "Some polarisation reaches 1 per μm at 4.35 eV, and at 4.55 eV all of them do, a spread of 0.20 eV. The first polarisation lies along b and the last along a, 90° apart.", "Up to 11 eV, the mean ε₂, smoothed, has peaks of 7.1 at 5.8 eV and 6.3 at 8.8 eV.", "The remaining notes are on the crystal's structure and ground state.", "The crystal lies 44 meV per atom above another structure of this formula, one built by analogy with a form of CaGe₂O₅, in space group Pbam."]}, "run_times": {"this_property": ["HSE06 single point with band energies (24 atoms, 36 k-points, bands at 3 k-points): 58 s on 16 vCPUs (AMD EPYC).", "r²SCAN single point with independent-particle optics, 2 runs (24 atoms, 60 k-points): 53 s (1 k-point for the optics, 81 empty bands) and 17 min (110 empty bands) on 4 vCPUs (AMD EPYC).", "Together these used 87 vCPU-minutes."]}}